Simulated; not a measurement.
{"formula": "Ag6Au2Se3S", "space_group": "C2", "property": "Mössbauer parameters", "of": {"nucleus": "197Au"}, "method": {"name": "r²SCAN", "program": "dft", "known_error": "Those of linear gold(I) were 11 to 38% too small, and those of square-planar gold(III) up to 1.9 mm/s off, most of all where the measured one is near zero."}, "notes": ["Spin–orbit coupling is left out, which can move the gradients at and beside Au. In our tests it moved some heavy elements' by next to nothing, and Bi's in Bi₂Se₃ by over half.", "The remaining notes are on the crystal's structure and ground state.", "r²SCAN puts Cu's and Ag's filled d levels too high, so such a compound's gap is typically 0.6 to 1.1 eV too narrow, and can close."], "caution": "The crystal's structure or ground state is in some doubt; see the notes after the results.", "values": {"sites": {"Au1": {"isomer_shift_mm_per_s": null, "quadrupole_splitting_mm_per_s": -4.3, "Vzz_1e21_V_per_m2": -40.5, "asymmetry": 0.03, "Vzz_axis": "towards a neighbouring Se"}, "Au2": {"isomer_shift_mm_per_s": null, "quadrupole_splitting_mm_per_s": -4.52, "Vzz_1e21_V_per_m2": -42.6, "asymmetry": 0.03, "Vzz_axis": "along its bonds to S and Se"}}}, "structure": {"cell": {"a": 14.075, "b": 9.965, "c": 9.977, "beta": 134.9}, "sites": [["Ag", "2a", 0, 0.0056, 0], ["Ag", "2a", 0, 0.5, 0], ["Ag", "2b", 0, 0.2479, 0.5], ["Ag", "2b", 0, 0.7417, 0.5], ["Ag", "4c", 0.1289, 0.1195, 0.3822], ["Ag", "4c", 0.1297, 0.6216, 0.8708], ["Ag", "4c", 0.2485, 0.3627, 0.3698], ["Ag", "4c", 0.2478, 0.8713, 0.128], ["Au", "4c", 0.1234, 0.745, 0.2478], ["Au", "4c", 0.1263, 0.4953, 0.4998], ["Se", "4c", 0.0184, 0.3521, 0.7859], ["Se", "4c", 0.0187, 0.888, 0.7496], ["Se", "4c", 0.2339, 0.1004, 0.7538], ["S", "4c", 0.2353, 0.13, 0.2258]], "relaxed_in": "r²SCAN", "starting_structure": "a calculated one from the Materials Project"}, "ground_state": {"method": "r²SCAN", "program": "dft", "energy_above_hull_meV_per_atom": 3, "magnetic_order": "none"}, "notes_on_the_results": {"notes": ["The parameters are for atoms at rest. Velocities are for the γ ray of 77.3 keV. The splitting has the sign of eQVzz, for the ground level's tabulated quadrupole moment Q of +547 mb (Stone, IAEA, INDC(NDS)-0833, 2021). A site's number counts its element's sites in the structure's order.", "At Au1 the isomer shift comes out as +1.98 mm/s.", "At Au2 the isomer shift comes out as +2.07 mm/s.", "By Löwdin's projections in the DFT code, Au1's d orbitals hold 9.71 electrons, and dxy + dx²−y² − (dxz + dyz)/2 − dz² is +0.19, with z along the axis of Vzz; Au2's d orbitals hold 9.69 electrons, and dxy + dx²−y² − (dxz + dyz)/2 − dz² is +0.21, with z along the axis of Vzz. These counts move charge from anions to cations, so they compare only between sites with like neighbours, and to about 0.03 electron. A positive imbalance makes Vzz more positive, but uneven p orbitals, which aren't counted, often outweigh it.", "The isomer shift is against a source in Pt, from the density at the nucleus by a straight line that is fitted to the measured shifts of 12 sites. It misses those by nearly a fifth of their range, so the shift isn't given as a value.", "The remaining notes are on the crystal's structure and ground state.", "The ground state's band edges weren't searched for again with spin–orbit coupling, so its gap with that may be too wide."]}, "run_times": {"this_property": ["r²SCAN single point with electric field gradients (24 atoms, 105 k-points): 2.1 min on 4 vCPUs (Intel Xeon).", "r²SCAN single point (24 atoms, 105 k-points): 69 s on 16 vCPUs (AMD EPYC).", "Together these used 27 vCPU-minutes."]}}